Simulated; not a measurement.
{"formula": "Y2MnNi3Ga4", "space_group": "P-4m2", "property": "magnetic moments under pressure", "method": {"name": "r²SCAN, from cells of slightly less and more volume with the shape and atoms relaxed, at 0 K", "program": "dft", "known_error": "In our tests of r²SCAN on three strongly magnetic metals, the net moment's fall with pressure was within 12% of the measured one in two of them, but three times too small in YFe₂, and in 29 crystals whose d ln m/d ln V was 1 or more, another meta-GGA found no magnetic order in half, and typically differed by a factor of two in the rest."}, "notes": ["The remaining notes are on the crystal's structure and ground state.", "r²SCAN can give a metal moments that are too large, or that the real one lacks, and can choose the wrong order."], "structure": {"cell": {"a": 3.996, "c": 10.364}, "sites": [["Y", "2g", 0, 0.5, 0.2609], ["Mn", "1a", 0, 0, 0], ["Ni", "1b", 0.5, 0.5, 0], ["Ni", "2g", 0, 0.5, 0.6287], ["Ga", "1c", 0.5, 0.5, 0.5], ["Ga", "1d", 0, 0, 0.5], ["Ga", "2g", 0, 0.5, 0.855]], "relaxed_in": "r²SCAN", "starting_structure": "a calculated one from the Alexandria database"}, "values": {"log_moment_slope_with_log_volume": 0.63, "hydrostatic_bulk_modulus_GPa": 109}, "ground_state": {"method": "r²SCAN", "program": "dft", "energy_above_hull_meV_per_atom": 64, "magnetic_order": "antiferromagnetic"}, "notes_on_the_results": {"notes": ["With 2% less and more volume (steps of 0.02 in ln V), and the shape and atoms relaxed, in the same magnetic order, the pressure changes by +2.27 and −2.08 GPa, which is a bulk modulus of 109 GPa. Each 1% of volume changes a by 0.38% and c by 0.25%.", "The integral of the spin density's size, which is 0.48 μB per atom, changes by −1.30% when squeezed and by +1.24% when stretched, so d ln m/d ln V is 0.63."]}, "run_times": {"this_property": ["r²SCAN relaxation in a fixed cell, 8 runs (20 atoms, 280 k-points, spin-polarised): from 2.4 min (2 steps) to 4.3 min (3 steps) on 16 vCPUs (Intel Xeon), summing to 27 min."]}}